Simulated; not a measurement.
{"formula": "Sc2MgMo", "space_group": "Pmmm", "property": "magnetic moments under pressure", "method": {"name": "r²SCAN, from cells of slightly less and more volume with the shape and atoms relaxed, at 0 K", "program": "dft", "known_error": "In our tests of r²SCAN on three strongly magnetic metals, the net moment's fall with pressure was within 12% of the measured one in two of them, but three times too small in YFe₂, and in 29 crystals whose d ln m/d ln V was 1 or more, another meta-GGA found no magnetic order in half, and typically differed by a factor of two in the rest."}, "notes": ["The remaining notes are on the crystal's structure and ground state.", "r²SCAN can give a metal moments that are too large, or that the real one lacks, and can choose the wrong order."], "caution": "The crystal's structure or ground state is in some doubt; see the notes after the results.", "structure": {"cell": {"a": 3.32, "b": 3.389, "c": 7.554}, "sites": [["Sc", "2q", 0, 0, 0.291], ["Mg", "1f", 0.5, 0.5, 0], ["Mo", "1h", 0.5, 0.5, 0.5]], "relaxed_in": "r²SCAN", "starting_structure": "a calculated one from the Alexandria database"}, "values": {"log_moment_slope_with_log_volume": 1.9, "hydrostatic_bulk_modulus_GPa": 60.6}, "ground_state": {"method": "r²SCAN", "program": "dft", "energy_above_hull_meV_per_atom": 114, "magnetic_order": "antiferromagnetic"}, "notes_on_the_results": {"notes": ["With 2% less and more volume (steps of 0.02 in ln V), and the shape and atoms relaxed, in the same magnetic order, the pressure changes by +1.26 and −1.16 GPa, which is a bulk modulus of 60.6 GPa. Each 1% of volume changes a by 0.24%, b by 0.07% and c by 0.70%.", "The integral of the spin density's size, which is 0.22 μB per atom, changes by −3.83% when squeezed and by +3.78% when stretched, so d ln m/d ln V is 1.90.", "The remaining notes are on the crystal's structure and ground state.", "The crystal's structure is within 0.1 Å of space group P4/mmm.", "Against the structure on which the magnetic orders were first compared, the lowest one's relaxation strains the crystal by up to 2.6%."]}, "run_times": {"this_property": ["r²SCAN relaxation in a fixed cell, 8 runs (8 atoms, 540 k-points, spin-polarised): from 26 s (1 step) to 77 s (3 steps) on 16 vCPUs (Intel Xeon), summing to 6.4 min."]}}